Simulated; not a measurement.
{"formula": "La2FeGa6", "space_group": "Fm-3m", "property": "optical response and colour of a metal", "method": {"name": "r²SCAN", "program": "dft", "known_error": "In our tests on 21 metals, its reflectance near 633 nm missed the measured one by 4 percentage points in the median, but by 19 to 28 in copper, TiN and AuAl₂, and in an earlier test by 38 in VN."}, "notes": ["The spectrum is that of independent particles, without local fields or spin–orbit coupling. The free electrons' damping isn't calculated, but taken as 0.1 eV. The transitions between bands are smeared by 0.1 eV, and their lifetimes, which would smooth peaks and dips, are left out.", "A reflectance is a flat surface's at normal incidence, and the colour is that of its mirror reflection in daylight. They and ε are means over polarisations. The film is free-standing and has that mean ε, and the sunlight is AM1.5G. The sphere is far smaller than the wavelength, and a value for a range is a mean over photon energy. The dip is the lowest clear local minimum from 390 to 750 nm, and its place is only rough.", "These are the figures of the magnetic order that is given, and can change much with that order. The plasma energy and colour can be far off if the moments are false. r²SCAN misplaces the f levels of La, so the transitions from or to them are unreliable.", "The lowest plasmon is taken as the first energy at which ε₁ rises through zero with an ε₂ under 2, or under 5 if that zero is sharp. The strongest peak of energy loss can lie far higher. Over 8 eV ε₁ often grazes zero, so the plasmon can be many eV wide, and another zero could have counted. Its energy hasn't been tested against measurement.", "The remaining notes are on the crystal's structure and ground state.", "r²SCAN puts the magnetic metals Cr, Fe and Co too low in energy beside many of their compounds, so one that has been made can seem unstable, most of all where that element is among its competing phases.", "r²SCAN can give a metal moments that are too large, or that the real one lacks, and can choose the wrong order."], "values": {"unscreened_plasma_energy_of_free_electrons_eV": 4.22, "lowest_plasmon_eV": 13.74, "interband_onset_eV": null, "reflectance_percent": {"450 nm": 59, "550 nm": 57, "633 nm": 58, "650 nm": 58}, "permittivity_at_633_nm": {"ε1": 0.16, "ε2": 27}, "dip_in_reflectance": {"wavelength_nm": 510, "reflectance_percent": 53}, "interband_ε2": {"0.5 eV": 54, "0.75 eV": 38, "1 eV": 30, "1.25 eV": 31, "1.5 eV": 28, "2 eV": 28, "3 eV": 18, "5 eV": 10}, "colour_CIELAB": {"L*": 80, "a*": 4, "b*": 0, "C*": 4}, "sunlight_absorbed_by_an_opaque_piece_percent": 40, "daylight_through_a_10_nm_film_percent": 20, "absorption_of_a_small_sphere_in_water_um2_per_um3": {"400 to 700 nm": 12, "700 to 1350 nm": 4.7}, "mean_interband_ε2_from_800_to_2500_nm": 35}, "structure": {"cell": {"a": 8.969}, "sites": [["La", "8c", 0.25, 0.25, 0.25], ["Fe", "4a", 0, 0, 0], ["Ga", "24e", 0.2836, 0, 0]], "relaxed_in": "r²SCAN", "starting_structure": "a guess, made by putting other elements into a known structure and scaling its cell"}, "ground_state": {"method": "r²SCAN", "program": "dft", "energy_above_hull_meV_per_atom": 59, "magnetic_order": "ferromagnetic"}, "notes_on_the_results": {"notes": ["The mean ε₁ first rises through zero at 1.05 eV, but with an ε₂ of 32 that is too damped to count as a plasmon. The lowest zero that is sharp, or has little loss, is the plasmon at 13.74 eV.", "Up to 8 eV, the mean ε₂ of the transitions between bands has a local peak of 10 at 5.2 eV. It is already over 1 at 0.3 eV, the lowest energy that is looked at, so no onset is given. A clear window, in which it stays under 1 just above the plasmon, is looked for only where the plasmon lies under 5 eV.", "The absorption of a small sphere of it in water has no strong, clear peak between 0.5 and 5 eV, but rises to 50 μm² per μm³ by 5 eV. The sphere's plasmon needs ε₁ near −3.5 and a small ε₂."]}, "run_times": {"this_property": ["r²SCAN single point with independent-particle optics (9 atoms, 8×8×8 k-mesh, 142 bands, k·p interpolation between the k-points, spin-polarised): 1.8 min on 4 vCPUs (AMD EPYC)."]}}